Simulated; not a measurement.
{"formula": "CaZn2Ga2", "space_group": "I4/mmm", "property": "relaxed structure and formation energy", "method": {"name": "r²SCAN", "program": "dft", "known_error": "On alloys and other crystals with few anions or none in our tests, it missed measured formation enthalpies by 0.05 eV per atom and volumes by 1.5% on average. Its competing phases and elements may have used any of our builds. Put on one zero, their energies agreed within 0.13 meV per atom in nine of ten, but about one magnetic run in fifty ended in another state."}, "notes": ["A learned potential took the relaxation's first steps, and DFT finished it. No distortion of lower symmetry was looked for, except any that an order of spins or orbitals brings, so the crystal may be unstable against one.", "The hull is built from a list of measured and predicted phases of these elements, in the same method. Most of those were relaxed by a learned potential and then loosely by DFT, which in a few left the potential's cell as it was.", "The states at the Fermi level are averaged over about 0.1 eV.", "The formation energy is relative to fcc Ca, hcp Zn and α-Ga."], "structure": {"cell": {"a": 4.188, "c": 10.725}, "sites": [["Ca", "2a", 0, 0, 0], ["Zn", "4d", 0, 0.5, 0.25], ["Ga", "4e", 0, 0, 0.3845]], "relaxed_in": "r²SCAN", "before_relaxation": {"source": "a calculated one from the Alexandria database", "space_group": "I4/mmm", "cell": {"a": 4.224, "c": 10.91}, "sites": [["Ca", "2a", 0, 0, 0], ["Zn", "4d", 0, 0.5, 0.25], ["Ga", "4e", 0, 0, 0.3854]]}}, "values": {"formation_energy_eV_per_atom": -0.411, "energy_above_hull_meV_per_atom": 0, "cohesive_energy_eV_per_atom": 2.55, "band_gap_eV": 0.0, "states_at_fermi_level_per_eV_per_atom": 0.31, "unenhanced_sommerfeld_coefficient_mJ_per_K2_per_mol_of_atoms": 0.73, "density_g_per_cm3": 5.48, "volume_Å3_per_atom": 18.81, "magnetic_order": "none", "dimensions_of_bonding": 3, "is_polar": false, "nearest_neighbours_Å": {"Ga–Ga": 2.48, "Zn–Ga": 2.54, "Ca–Ga": 3.21}, "neighbours": {"Ca": "8 Ga at 3.21 Å and 8 Zn at 3.40 Å", "Zn": "4 Ga at 2.54 Å, 4 Zn at 2.96 Å and 4 Ca at 3.40 Å [distorted cuboctahedron]", "Ga": "1 Ga at 2.48 Å, 4 Zn at 2.54 Å and 4 Ca at 3.21 Å"}, "lowest_mixture_of_other_formulas": [{"formula": "Ca4Zn51", "space_group": "R-3", "share_of_atoms": 0.373, "formation_energy_eV_per_atom": -0.196, "structure_is_from": "the Materials Project"}, {"formula": "CaGa2", "space_group": "P6_3/mmc", "share_of_atoms": 0.356, "formation_energy_eV_per_atom": -0.601, "structure_is_from": "the Materials Project"}, {"formula": "CaZnGa3", "space_group": "I-4m2", "share_of_atoms": 0.271, "formation_energy_eV_per_atom": -0.438, "structure_is_from": "Alexandria"}], "energy_above_that_mixture_meV_per_atom": -5}, "notes_on_the_results": {"notes": ["Another structure of this formula, one built by analogy with a form of CaZn₂Al₂, in space group I4/mmm too but with its atoms arranged differently, lies 39 meV per atom above the crystal.", "The relaxed crystal is itself among the listed phases, one from Alexandria.", "No lower state came from starting with parallel spins."]}, "run_times": {"relaxation_and_ground_state": ["The learned potential PET-MAD, first guess at the structure, which DFT may not use (5 atoms): 10 s on 4 vCPUs (Intel Xeon).", "r²SCAN single point, 5 runs (5 atoms): from 6 s (400 k-points, light settings) to 10 s (972 k-points) on 4 vCPUs (AMD EPYC), summing to 38 s.", "r²SCAN relaxation (5 atoms, 400 k-points, 5 steps): 10 s on 4 vCPUs (AMD EPYC).", "r²SCAN single point with band energies (5 atoms, 512 k-points, bands at 210 k-points): 14 s on 4 vCPUs (AMD EPYC).", "Together these used 4.8 vCPU-minutes."]}}